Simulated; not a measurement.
{"formula": "V2WMn", "space_group": "P4/mmm", "property": "electric field gradients and quadrupole couplings", "method": {"name": "r²SCAN", "program": "dft", "known_error": "In our tests on 74 crystals, none a known magnet or with a U, 83 quadrupole couplings lay typically 10% from the measured ones, but small ones can be far off, and in four salts with nearly degenerate d orbitals Fe's Mössbauer splittings were mostly 1.6 to 3 times too large."}, "notes": ["The gradients are for atoms at rest. Vzz is the tensor's principal value of largest size. A coupling is the size of eQVzz/h, for the isotope's tabulated quadrupole moment Q (Stone, IAEA, INDC(NDS)-0833, 2021).", "Spin–orbit coupling is left out, which can move the gradients at and beside W. In our tests it moved some heavy elements' by next to nothing, and Bi's in Bi₂Se₃ by over half.", "We haven't compared a gradient at W with measurement, so the known error doesn't cover it.", "The gradients are those of the magnetic state, whose order, uneven filling of the orbitals or slight distortion can give a site a gradient or an asymmetry that the structure's symmetry forbids. Where it makes a site's atoms differ, the largest is given. An NQR line leaves out the hyperfine field of that order, which would split it.", "The remaining notes are on the crystal's structure and ground state.", "r²SCAN can give a metal moments that are too large, or that the real one lacks, and can choose the wrong order."], "caution": "Some of these results are doubtful; see the notes after them.", "structure": {"cell": {"a": 3.031, "c": 6.066}, "sites": [["V", "2g", 0, 0, 0.2534], ["W", "1c", 0.5, 0.5, 0], ["Mn", "1d", 0.5, 0.5, 0.5]], "relaxed_in": "r²SCAN", "starting_structure": "a calculated one from the Alexandria database"}, "values": {"sites": {"V": {"Vzz_1e21_V_per_m2": 0.25, "asymmetry": 0.0, "Vzz_axis": "along c", "isotope": "51V", "quadrupole_coupling_size_MHz": 0.317, "highest_NQR_line_MHz": 0.068}, "W": {"Vzz_1e21_V_per_m2": 12.9, "asymmetry": 0.0}, "Mn": {"Vzz_1e21_V_per_m2": -2.48, "asymmetry": 0.0, "isotope": "55Mn", "quadrupole_coupling_size_MHz": 19.8, "highest_NQR_line_MHz": 5.95}}}, "ground_state": {"method": "r²SCAN", "program": "dft", "energy_above_hull_meV_per_atom": 49, "magnetic_order": "antiferromagnetic"}, "notes_on_the_results": {"notes": ["By Löwdin's projections, V's d orbitals hold 3.96 electrons, and dxy + dx²−y² − (dxz + dyz)/2 − dz² is +0.01, with z along the axis of Vzz. These counts move charge from anions to cations, so they compare only between sites with like neighbours, and to about 0.03 electron. A positive imbalance makes Vzz more positive, but uneven p orbitals, which aren't counted, often outweigh it.", "At W and Mn, a coarser mesh of k-points may change the gradient by up to a quarter, or by 0.04 × 10²¹ V/m² where it is small."]}, "run_times": {"this_property": ["r²SCAN single point with electric field gradients, 2 runs (8 atoms, spin-polarised): 17 s (1,734 k-points) and 35 s (3,528 k-points) on 16 vCPUs (AMD EPYC).", "r²SCAN single point (8 atoms, 768 k-points, spin-polarised): 49 s on 4 vCPUs (Intel Xeon).", "Together these used 17 vCPU-minutes."]}}